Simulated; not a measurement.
{"formula": "V6F13", "space_group": "P-1", "property": "band gap", "method": {"name": "HSE06, without phonons or spin–orbit coupling", "program": "dft", "known_error": "In our tests on 44 magnetic insulators of 3d metals, HSE06 missed the measured gap, mostly an edge of absorption, by 0.7 eV on average, and was usually too wide."}, "notes": ["HSE06 can hold up moments and open a false gap in a compound that is really a metal, as many with one d electron or a mixed valence are.", "Coordinates of k are in the reciprocal axes of the conventional cell.", "The remaining notes are on the crystal's structure and ground state.", "r²SCAN+U can choose the wrong magnetic order, or give one to a crystal that really has none."], "caution": "The crystal's structure or ground state is in some doubt; see the notes after the results.", "structure": {"cell": {"a": 7.879, "b": 7.978, "c": 10.214, "alpha": 71.18, "beta": 75.88, "gamma": 62.35}, "sites": [["V", "2i", 0.0403, 0.0824, 0.2517], ["V", "2i", 0.1377, 0.2781, 0.5028], ["V", "2i", 0.2193, 0.4297, 0.0183], ["V", "2i", 0.2492, 0.4886, 0.731], ["V", "2i", 0.315, 0.6434, 0.2488], ["V", "2i", 0.4227, 0.8448, 0.4964], ["F", "2i", 0.0276, 0.7233, 0.6259], ["F", "2i", 0.0524, 0.4198, 0.8913], ["F", "2i", 0.1124, 0.5569, 0.3882], ["F", "2i", 0.1044, 0.8787, 0.1543], ["F", "2i", 0.1665, -0.003, 0.6117], ["F", "2i", 0.1803, 0.6791, 0.8556], ["F", "2i", 0.23, 0.1807, 0.1353], ["F", "2i", 0.2596, 0.8426, 0.3643], ["F", "2i", 0.3159, 0.2865, 0.6198], ["F", "2i", 0.3526, 0.4797, 0.1262], ["F", "2i", 0.3987, 0.1276, 0.3966], ["F", "2i", 0.45, 0.306, 0.8726], ["F", "2i", 0.4706, 0.567, 0.6219]], "relaxed_in": "r²SCAN+U (U = 1 eV on V)", "starting_structure": "a calculated one from the Materials Project"}, "values": {"band_gap_eV": 0.37, "gap_type": "direct", "valence_top_at": "zone-boundary point k = (0, 0.5, 0.5)", "conduction_bottom_at": "zone-boundary point k = (0, 0.5, 0.5)", "least_direct_gap_eV": 0.37, "sizes_of_the_largest_moments_within_atomic_spheres_μB": {"V": 2.28}}, "ground_state": {"method": "r²SCAN+U", "program": "dft", "energy_above_hull_meV_per_atom": 66, "band_gap_eV": 0.12, "magnetic_order": "ferrimagnetic", "kind_of_order_is_decided_in_this_method": false}, "notes_on_the_results": {"notes": ["Both edges belong to the majority spin.", "The conduction bands are as low at the zone-boundary point k = (0.5, 0.5, 0), to within 0.01 eV.", "The remaining notes are on the crystal's structure and ground state.", "The magnetic order is undecided, since the lowest states are too close to rank with confidence."]}, "run_times": {"this_property": ["HSE06 single point with band energies, 3 runs (38 atoms, 18 k-points, spin-polarised): from 2.6 min to 2.9 min (both of those: bands at 6 k-points) on 32 vCPUs (Intel Xeon), summing to 8.2 min.", "PBEsol+U single point, 2 runs (38 atoms, 8 k-points, spin-polarised): 51 to 60 s each on 4 vCPUs (Intel Xeon).", "PBEsol+U search for the lowest filling of the orbitals (38 atoms, 8 k-points, spin-polarised, light settings): 4.0 min on 16 vCPUs (Intel Xeon).", "Together these used 5.6 vCPU-hours."]}}